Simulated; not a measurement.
{"formula": "SrCu3Sn4O12", "space_group": "Im-3", "property": "surface energy and band edges", "of": {"face": "(1 0 0)", "terminations": ["2 O, with 2 O at 0.14 Å and 4 Sn at 0.60 Å beneath it as cut", "SrCu3O4, with 2 O at 1.33 Å beneath it as cut"]}, "method": {"name": "r²SCAN on a slab, with HSE06 for the band edges that are marked so", "program": "dft"}, "notes": ["The cut breaks 6.8 Cu–O (1.98 Å), 6.8 Sn–O (2.07 Å) and 6.8 Sr–O (2.73 Å) bonds per nm², for the two new faces together.", "The slab's two sides differ, so its energy and stress are their means, and any pair of numbers is in the order of the terminations.", "The slab is bare and stoichiometric. A learned potential (PET-OMat) chose its cut and starting positions, from which r²SCAN relaxed it, with its middle held.", "The values leave out spin–orbit coupling.", "The remaining notes are on the crystal's structure and ground state.", "r²SCAN can choose the wrong magnetic order, or give one to a crystal that really has none."], "caution": "Some of these results are doubtful; see the notes after them.", "values": {"mean_surface_energy_J_per_m2": null, "ionisation_energy_eV": null, "electron_affinity_eV": null}, "structure": {"cell": {"a": 7.695}, "sites": [["Sr", "2a", 0, 0, 0], ["Cu", "6b", 0, 0.5, 0.5], ["Sn", "8c", 0.25, 0.25, 0.25], ["O", "24g", 0, 0.1726, 0.3097]], "relaxed_in": "r²SCAN", "starting_structure": "a calculated one from the Materials Project", "slab": {"atoms": 100, "thickness_A": 19.2, "surface_cell": {"a": 7.7, "b": 7.7, "gamma": 90.0}}}, "ground_state": {"method": "r²SCAN", "program": "dft", "energy_above_hull_meV_per_atom": 23, "magnetic_order": "ferromagnetic"}, "notes_on_the_results": {"notes": ["The slab, or the cell that it's set against, may not have kept the crystal's state of spins and orbitals, since the slab has under a quarter of that cell's gap. So its figures are unreliable, and none is given as a value.", "The remaining notes are on the crystal's structure and ground state.", "Without a U, the gap in r²SCAN of a compound with moments on an open d shell can be several times too narrow."], "on_the_method": {"known_error": "None applies, since it gives no value."}}, "run_times": {"this_property": ["The learned potential PET-OMat, first guess at the structure, which DFT may not use (20 atoms): 8 s on 4 vCPUs (AMD EPYC).", "The learned potential PET-OMat, screening and relaxations of candidate slabs, 4 runs: from 1.8 min (at most 96 atoms, 1 face) to 7.5 min (at most 200 atoms, 6 faces) on 16 vCPUs (AMD EPYC), summing to 14 min.", "r²SCAN single point, 17 runs (spin-polarised): from 20 s (40 atoms, 9 k-points, cell with vacuum) to 13 min (100 atoms, 64 k-points, cell with vacuum) on 16 vCPUs, summing to 65 min.", "r²SCAN single point, 5 runs (20 atoms, spin-polarised): from 41 s (64 k-points) to 2.1 min (175 k-points) on 4 vCPUs (Intel Xeon), summing to 5.9 min.", "r²SCAN single point, 3 runs (120 atoms, 45 k-points, spin-polarised, cell with vacuum): 22 to 27 min each on 32 vCPUs (Intel Xeon), summing to 74 min.", "r²SCAN relaxation in a fixed cell, 6 runs (spin-polarised, cell with vacuum): from 56 s (60 atoms, 16 k-points, 5 steps) to 21 min (80 atoms, 24 k-points, 6 steps) on 16 vCPUs, summing to 32 min.", "r²SCAN relaxation in a fixed cell (120 atoms, 24 k-points, spin-polarised, cell with vacuum, 20 steps): 59 min on 32 vCPUs (Intel Xeon).", "r²SCAN single point with band energies, 2 runs (spin-polarised, cell with vacuum): 89 s (60 atoms, 25 k-points, bands at 13 k-points) and 12 min (100 atoms, 16 k-points, bands at 16 k-points) on 16 vCPUs.", "r²SCAN single point with band energies (20 atoms, 32 k-points, bands at 1 k-point, spin-polarised): 20 s on 4 vCPUs (Intel Xeon).", "r²SCAN single point with band energies (120 atoms, 45 k-points, bands at 17 k-points, spin-polarised, cell with vacuum): 30 min on 32 vCPUs (Intel Xeon).", "HSE06 single point, 3 runs (spin-polarised): from 32 s (20 atoms, 32 k-points) to 14 min (60 atoms, 9 k-points, cell with vacuum) on 16 vCPUs, summing to 17 min.", "HSE06 single point (80 atoms, 8 k-points, spin-polarised, cell with vacuum): 16 min on 32 vCPUs (Intel Xeon).", "Together these used 134 vCPU-hours.", "These runs were for 5 cuts of its faces together."]}}